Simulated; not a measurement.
{"formula": "EuYbH2I2", "space_group": "P4mm", "property": "refractive index and optical absorption", "method": {"name": "r²SCAN+rVV10 by independent particles, moved to HSE06's gap, without excitons, local fields, phonons or spin–orbit coupling", "program": "dft", "known_error": "In our test on PbTe, whose gap spin–orbit coupling nearly closes, this method falsely made it a solar cell of 28% efficiency."}, "notes": ["Spin–orbit coupling, which is left out, may change the gap and this spectrum.", "The onsets share the error of HSE06's gap. In our tests on three rock-salt chalcogenides of divalent europium, HSE06's gap was 1 to 1.5 eV narrower than the measured one, and we have no test on its other compounds.", "The remaining notes are on the crystal's structure and ground state.", "r²SCAN can make the volume of a compound of divalent Eu 5% too small. r²SCAN binds trivalent Yb too weakly, by about 0.6 eV for each Yb atom beyond its usual error, and divalent YbCl₂ by 0.4, in our tests against measurement.", "r²SCAN puts europium's and ytterbium's filled 4f states too high, so the real gap may be much wider than r²SCAN's.", "With spin–orbit coupling a gap in r²SCAN+rVV10 is usually too narrow, so it needn't be nearer the real one than the gap without.", "r²SCAN+rVV10 can choose the wrong magnetic order, or give one to a crystal that really has none."], "caution": "Some of these results are doubtful; see the notes after them.", "values": {"refractive_index_at_long_wavelengths": 2.17, "electronic_permittivity": 4.7, "refractive_index_at_589_nm": 2.3, "refractive_index_at_589_nm_by_polarisation": {"across c": 2.32, "along c": 2.25}, "birefringence_at_long_wavelengths": 0.052, "birefringence_at_589_nm": 0.069, "abbe_number": null, "onset_of_direct_absorption_at_1_per_μm_eV": 2.79, "onset_above_band_gap_eV": 0.59, "onset_of_direct_absorption_at_10_per_μm_eV": 3.19, "direct_absorption_at_589_nm_per_μm": 0, "efficiency_of_an_ideal_solar_cell_0.5_μm_thick_by_direct_absorption_percent": 9.6}, "structure": {"cell": {"a": 4.051, "c": 8.679}, "sites": [["Eu", "1a", 0, 0, 0], ["Yb", "1b", 0.5, 0.5, 0.2841], ["H", "2c", 0.5, 0, 0.1496], ["I", "1a", 0, 0, 0.4588], ["I", "1b", 0.5, 0.5, 0.8149]], "relaxed_in": "r²SCAN+rVV10", "starting_structure": "a calculated one from the Open Quantum Materials Database"}, "ground_state": {"method": "r²SCAN+rVV10", "program": "dft", "energy_above_hull_meV_per_atom": 12, "magnetic_order": "ferromagnetic", "kind_of_order_is_decided_in_this_method": false}, "notes_on_the_results": {"notes": ["Spin–orbit coupling takes much of r²SCAN+rVV10's gap, so this spectrum, which lacks it, may be far from the real one.", "Every transition is moved up by 2.05 eV, which makes the least direct gap 2.29 eV, as in HSE06. The band gap in HSE06 is 2.21 eV, and without a phonon or the flip of a spin nothing is absorbed between the two.", "The transition across r²SCAN+rVV10's least direct gap, at M, is weak: its Kane energy 2|p|²/m is 0.01 eV, as a mean over polarisations. That is summed over the 4 transitions within about 0.03 eV of the lowest. No transition at that point up to 3.0 eV higher has a mean Kane energy of 1 eV.", "Direct absorption that is under 1 per μm, but can still matter in a thick piece, begins at the least direct gap of 2.29 eV.", "The polarisations' onsets lie close together: their spread, from where one reaches 1 per μm to where all do, is 0.08 eV.", "Up to 9 eV, the mean ε₂, smoothed by 0.1 eV, has peaks of 3.6 at 3.6 eV and 7.7 at 8.7 eV.", "The mean index rises by 0.1399 from 656 to 486 nm, for an Abbe number of 9.3, which doesn't count, since the crystal absorbs at or near those wavelengths.", "Sunlight (AM1.5G) offers 10.5 mA/cm² above the band gap of 2.21 eV, of which a film 500 nm thick on a mirror, with no reflection at its front, absorbs 5.5 by direct transitions. With only the radiative loss of a perfect absorber with that gap, a film's efficiency would be 9.6%. That is as uncertain as the absorption near the edge.", "The shift exceeds the gap that it corrects, so the strength of the absorption near the edge is uncertain. Where that absorption is strong, the index is uncertain too, even at long wavelengths. In a magnet one shift for all transitions is crude, and those within an ion's own shell, which colour many such crystals, are missing. Local fields would lower the index and the absorption most for light polarised perpendicular to its layers. In our tests on four layered semiconductors, that index less the one within the layers was 0.2 to 0.6 too high, so a large birefringence may be half the real one, and a small one many times too small or of the wrong sign. If p, d or f levels of I form a band edge, spin–orbit coupling mixes them, which can brighten a weak or forbidden transition, though not one that parity forbids. r²SCAN+rVV10 misplaces the f levels of Eu and Yb, so the transitions from or to them are unreliable.", "The remaining notes are on the crystal's structure and ground state.", "The magnetic order is undecided, since the lowest states are too close to rank with confidence.", "The gap depends on the order: in r²SCAN+rVV10 and on the same k-points, another state, with opposed spins and no net moment, has a gap that is 0.07 eV wider."]}, "run_times": {"this_property": ["HSE06 single point with band energies (6 atoms, 75 k-points, bands at 7 k-points, spin-polarised): 68 s on 16 vCPUs (AMD EPYC).", "r²SCAN+rVV10 single point with independent-particle optics, 2 runs (6 atoms, 400 k-points, spin-polarised): 2.4 min (1 k-point for the optics, 26 empty bands) and 13 min (44 empty bands, k·p interpolation between the k-points) on 4 vCPUs (Intel Xeon).", "Together these used 79 vCPU-minutes."]}}